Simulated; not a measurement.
{"series": "surface segregation, as the crystal changes (dopant: Ga; its sublattice: cation sites; face: (110); cover: none)", "what_changes": "the crystal", "about": "These values are gathered from the members' own records, and the series may have further members that aren't given here. A pair of members is compared in the methods that have both. The methods disagree on it if two put it in opposite orders, each by more than any stated margin, and it's otherwise too close to tell if one is within that margin. Signs are counted likewise. A percentage is null where the mean size is within the margin. Agreement between methods doesn't show that they're right.", "quantities": [{"quantity": "the segregation energy from a deep layer to the lowest site in the outermost layer of the atoms that it replaces, with any cover left in place, in eV", "methods_and_checks": ["Plane-wave PAW DFT on slabs in the DFT code, with no zero-point terms. The structures were relaxed with r²SCAN+rVV10, and any other method is a single point on those. This sort of step missed our check against measurements. Against 6 measured segregation enthalpies on Si(001) and Ge(001), r²SCAN+rVV10 was off by 0.29 eV on average (53% of their mean size), and too low in 4. On the same structures the error was 0.30 eV (53%) in HSE06-D3(BJ), 0.26 eV (47%) in rev-vdW-DF2, 0.28 eV (51%) in RPBE. Of 9 differences over 0.3 eV between those cases, r²SCAN+rVV10 had the right sign in 8, and was off by 0.39 eV (72%) on average. The references are all one laboratory's, from growth that may not have reached equilibrium, and no compound was checked. RPBE has no dispersion term, so can put a state that dispersion binds, as it does a large adsorbed molecule, far too high. The methods' agreement is therefore also counted without it. "], "members": [{"member": "AlAs", "r²SCAN+rVV10": -0.2, "HSE06-D3(BJ)": -0.21, "rev-vdW-DF2": -0.23, "RPBE": -0.25, "ωB97M-V": -0.22}, {"member": "AlSb", "r²SCAN+rVV10": -0.16, "HSE06-D3(BJ)": -0.18, "rev-vdW-DF2": -0.19, "RPBE": -0.21, "ωB97M-V": -0.19}, {"member": "InAs", "r²SCAN+rVV10": 0.04, "HSE06-D3(BJ)": 0.04, "rev-vdW-DF2": 0.06, "RPBE": 0.05, "ωB97M-V": 0.0}, {"member": "InP", "r²SCAN+rVV10": 0.03, "HSE06-D3(BJ)": 0.02, "rev-vdW-DF2": 0.06, "RPBE": 0.04, "ωB97M-V": -0.01}, {"member": "InSb", "r²SCAN+rVV10": 0.06, "HSE06-D3(BJ)": 0.05, "rev-vdW-DF2": 0.07, "RPBE": 0.07, "ωB97M-V": 0.0}], "agreement": {"margin": 0.03, "all methods but RPBE": {"on_each_member's_sign": {"agree": 2, "disagree": 0, "too_close_to_tell": 3}, "on_each_pair's_order": {"agree": 6, "disagree": 0, "too_close_to_tell": 4}}, "all methods": {"on_each_member's_sign": {"agree": 2, "disagree": 0, "too_close_to_tell": 3}, "on_each_pair's_order": {"agree": 6, "disagree": 0, "too_close_to_tell": 4}}, "HSE06-D3(BJ) against r²SCAN+rVV10": {"on_each_member's_sign": {"agree": 4, "disagree": 0, "too_close_to_tell": 1}, "on_each_pair's_order": {"agree": 6, "disagree": 0, "too_close_to_tell": 4}, "mean_difference": -0.01, "mean_absolute_difference_as_percent_of_the_mean_size": 10.2, "mean_absolute_difference_in_changes_between_members_as_percent_of_their_mean_size": 5.6}, "rev-vdW-DF2 against r²SCAN+rVV10": {"on_each_member's_sign": {"agree": 4, "disagree": 0, "too_close_to_tell": 1}, "on_each_pair's_order": {"agree": 7, "disagree": 0, "too_close_to_tell": 3}, "mean_difference": 0.0, "mean_absolute_difference_as_percent_of_the_mean_size": 24.5, "mean_absolute_difference_in_changes_between_members_as_percent_of_their_mean_size": 23.6}, "ωB97M-V against r²SCAN+rVV10": {"on_each_member's_sign": {"agree": 2, "disagree": 0, "too_close_to_tell": 3}, "on_each_pair's_order": {"agree": 6, "disagree": 0, "too_close_to_tell": 4}, "mean_difference": -0.038, "mean_absolute_difference_as_percent_of_the_mean_size": 38.8, "mean_absolute_difference_in_changes_between_members_as_percent_of_their_mean_size": 12.5}, "RPBE against r²SCAN+rVV10": {"on_each_member's_sign": {"agree": 4, "disagree": 0, "too_close_to_tell": 1}, "on_each_pair's_order": {"agree": 7, "disagree": 0, "too_close_to_tell": 3}, "mean_difference": -0.014, "mean_absolute_difference_as_percent_of_the_mean_size": 26.5, "mean_absolute_difference_in_changes_between_members_as_percent_of_their_mean_size": 25.0}}}, {"quantity": "the segregation energy from a deep layer to the lowest site in the second outermost layer of the atoms that it replaces, with any cover left in place, in eV", "methods_and_checks": ["Plane-wave PAW DFT on slabs in the DFT code, with no zero-point terms. The structures were relaxed with r²SCAN+rVV10, and any other method is a single point on those. This sort of step missed our check against measurements. Against 6 measured segregation enthalpies on Si(001) and Ge(001), r²SCAN+rVV10 was off by 0.29 eV on average (53% of their mean size), and too low in 4. On the same structures the error was 0.30 eV (53%) in HSE06-D3(BJ), 0.26 eV (47%) in rev-vdW-DF2, 0.28 eV (51%) in RPBE. Of 9 differences over 0.3 eV between those cases, r²SCAN+rVV10 had the right sign in 8, and was off by 0.39 eV (72%) on average. The references are all one laboratory's, from growth that may not have reached equilibrium, and no compound was checked. RPBE has no dispersion term, so can put a state that dispersion binds, as it does a large adsorbed molecule, far too high. The methods' agreement is therefore also counted without it. "], "members": [{"member": "AlAs", "r²SCAN+rVV10": 0.03, "HSE06-D3(BJ)": 0.04, "rev-vdW-DF2": 0.01, "RPBE": 0.02, "ωB97M-V": 0.03}, {"member": "AlSb", "r²SCAN+rVV10": 0.03, "HSE06-D3(BJ)": 0.04, "rev-vdW-DF2": 0.01, "RPBE": 0.03, "ωB97M-V": 0.03}, {"member": "InAs", "r²SCAN+rVV10": -0.01, "HSE06-D3(BJ)": -0.02, "rev-vdW-DF2": 0.01, "RPBE": 0.01, "ωB97M-V": -0.01}, {"member": "InP", "r²SCAN+rVV10": -0.02, "HSE06-D3(BJ)": -0.03, "rev-vdW-DF2": 0.0, "RPBE": 0.0, "ωB97M-V": -0.02}, {"member": "InSb", "r²SCAN+rVV10": 0.0, "HSE06-D3(BJ)": -0.01, "rev-vdW-DF2": 0.02, "RPBE": 0.03, "ωB97M-V": -0.01}], "agreement": {"margin": 0.03, "all methods but RPBE": {"on_each_member's_sign": {"agree": 0, "disagree": 0, "too_close_to_tell": 5}, "on_each_pair's_order": {"agree": 0, "disagree": 0, "too_close_to_tell": 10}}, "all methods": {"on_each_member's_sign": {"agree": 0, "disagree": 0, "too_close_to_tell": 5}, "on_each_pair's_order": {"agree": 0, "disagree": 0, "too_close_to_tell": 10}}, "HSE06-D3(BJ) against r²SCAN+rVV10": {"on_each_member's_sign": {"agree": 0, "disagree": 0, "too_close_to_tell": 5}, "on_each_pair's_order": {"agree": 4, "disagree": 0, "too_close_to_tell": 6}, "mean_difference": -0.002, "mean_absolute_difference_as_percent_of_the_mean_size": null, "mean_absolute_difference_in_changes_between_members_as_percent_of_their_mean_size": null}, "rev-vdW-DF2 against r²SCAN+rVV10": {"on_each_member's_sign": {"agree": 0, "disagree": 0, "too_close_to_tell": 5}, "on_each_pair's_order": {"agree": 0, "disagree": 0, "too_close_to_tell": 10}, "mean_difference": 0.004, "mean_absolute_difference_as_percent_of_the_mean_size": null, "mean_absolute_difference_in_changes_between_members_as_percent_of_their_mean_size": null}, "ωB97M-V against r²SCAN+rVV10": {"on_each_member's_sign": {"agree": 0, "disagree": 0, "too_close_to_tell": 5}, "on_each_pair's_order": {"agree": 4, "disagree": 0, "too_close_to_tell": 6}, "mean_difference": -0.002, "mean_absolute_difference_as_percent_of_the_mean_size": null, "mean_absolute_difference_in_changes_between_members_as_percent_of_their_mean_size": null}, "RPBE against r²SCAN+rVV10": {"on_each_member's_sign": {"agree": 0, "disagree": 0, "too_close_to_tell": 5}, "on_each_pair's_order": {"agree": 0, "disagree": 0, "too_close_to_tell": 10}, "mean_difference": 0.012, "mean_absolute_difference_as_percent_of_the_mean_size": null, "mean_absolute_difference_in_changes_between_members_as_percent_of_their_mean_size": null}}}]}